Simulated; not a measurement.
{"formula": "K2S2O6", "space_group": "P321", "property": "orbital make-up of the electronic states", "method": {"name": "r²SCAN, with Löwdin's projections of the states", "program": "our DFT code", "known_error": "In our tests on 61 crystals, our DFT code and VASP agreed within 0.05 eV on a centre and 1 point on a share nine times in ten, but another choice of orbitals often changes a share by 10 to 60% of itself, and typically moves a centre by 0.1 eV, or by 0.3 for an early metal's d and 0.7 for a metal's p."}, "notes": ["Our DFT code projects the states on free atoms' orbitals, made orthogonal by Löwdin's method, and our own script averages over energy, so counts and shares are approximate.", "A shell's centre is the mean energy of the middle 80% of its filled states, over all its element's atoms, and its marks are the means around their 10% and 90% points. Its count includes its share of the bonds, so a formally empty shell has one too.", "Energies are from the valence-band top, and states are counted down to −12 eV, or −17 for K 3p. A shell may have gaps between its marks, so its centre is a mean and needn't be a level. Weight in a distant band can pull a mark far out, and the centre too.", "The shares of the highest filled and the lowest empty state are means over any states that are degenerate with them. Those within 0.3 eV can differ, since a flatter band nearby can outweigh that state.", "The remaining notes are on the crystal's structure and ground state.", "The gap in r²SCAN is typically 20 to 30% too narrow, by our tests."], "caution": "Some of these results are doubtful; see the notes after them.", "structure": {"cell": {"a": 9.767, "c": 6.305}, "sites": [["K", "3e", 0.2902, 0, 0], ["K", "3f", 0.616, 0, 0.5], ["S", "2c", 0, 0, 0.3261], ["S", "2d", "1/3", "2/3", 0.2378], ["S", "2d", "1/3", "2/3", 0.8942], ["O", "6g", 0.0257, 0.8702, 0.7345], ["O", "6g", 0.1672, 0.6005, 0.8382], ["O", "6g", 0.2073, 0.5088, 0.2984]], "relaxed_in": "r²SCAN", "starting_structure": "a measured one from the Crystallography Open Database"}, "values": {"filled_shells": {"K 3p": {"electrons_per_atom": 6.0, "centre_eV": -10.83, "lower_mark_eV": -11.0, "upper_mark_eV": -10.6}, "S 3p": {"electrons_per_atom": 1.8, "centre_eV": -6.25, "lower_mark_eV": -10.7, "upper_mark_eV": -3.0}, "O 2p": {"electrons_per_atom": 4.9, "centre_eV": -2.66, "lower_mark_eV": -6.2, "upper_mark_eV": -0.4}}, "shares_within_0.3_eV_of_the_valence_band_top_percent": {"O 2p": 86, "S 3p": 4, "the rest": 10}, "shares_within_0.3_eV_of_the_conduction_band_bottom_percent": {"O 2p": 24, "S 3p": 20, "the rest": 56}, "shares_of_the_highest_filled_state_percent": {"O 2p": 78, "S 3p": 7, "the rest": 15}, "shares_of_the_lowest_empty_state_percent": {"O 2p": 23, "S 3p": 19, "the rest": 58}}, "ground_state": {"method": "r²SCAN", "program": "our DFT code", "energy_above_hull_meV_per_atom": 27, "magnetic_order": "none"}, "notes_on_the_results": {"notes": ["What a shell has below the lowest energy that is counted, as in the 2s bands of N, O and F, is left out, so its count can be short. That limit may run through a band here, so the marks and centres of S 3p may depend on it.", "The highest energy at which K 3p holds most of the states is −10.67 eV, and the next band begins 0.05 eV above that.", "The rest of the states lies in shells that aren't named, such as most elements' outer s, or in no orbital, as between the atoms. At the conduction-band bottom it is so large that the named shells are a poor description. Most metals' empty p shells aren't projected on, so their neighbours' counts and shares take in part of that weight."]}, "run_times": {"this_property": ["Our DFT code, r²SCAN single point with density of states (30 atoms, 36 k-points, 441-point k-mesh for the density of states): 57 s on 16 vCPUs (AMD EPYC)."]}}